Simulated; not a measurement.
{"formula": "ScMgZr6", "space_group": "Amm2", "property": "optical response and colour of a metal", "method": {"name": "r²SCAN", "program": "dft", "known_error": "In our tests on 21 metals, its reflectance near 633 nm missed the measured one by 4 percentage points in the median, but by 19 to 28 in copper, TiN and AuAl₂, and in an earlier test by 38 in VN."}, "notes": ["The spectrum is that of independent particles, without local fields or spin–orbit coupling. The free electrons' damping isn't calculated, but taken as 0.1 eV. The transitions between bands are smeared by 0.1 eV, and their lifetimes, which would smooth peaks and dips, are left out.", "A reflectance is a flat surface's at normal incidence, and the colour is that of its mirror reflection in daylight. They and ε are means over polarisations. The film is free-standing and has that mean ε, and the sunlight is AM1.5G. The sphere is far smaller than the wavelength, and a value for a range is a mean over photon energy.", "The lowest plasmon is taken as the first energy at which ε₁ rises through zero with an ε₂ under 2, or under 5 if that zero is sharp. The strongest peak of energy loss can lie far higher. Over 8 eV ε₁ often grazes zero, so the plasmon can be many eV wide, and another zero could have counted. Its energy hasn't been tested against measurement."], "structure": {"cell": {"a": 5.097, "b": 6.517, "c": 11.235}, "sites": [["Sc", "2a", 0, 0, 0], ["Mg", "2b", 0.5, 0, 0.1661], ["Zr", "2a", 0, 0, 0.4994], ["Zr", "2b", 0.5, 0, 0.6627], ["Zr", "4d", 0, 0.2471, 0.7485], ["Zr", "4e", 0.5, 0.2419, 0.4173]], "relaxed_in": "r²SCAN", "starting_structure": "a calculated one from the Alexandria database"}, "values": {"unscreened_plasma_energy_of_free_electrons_eV": 2.2, "least_unscreened_plasma_energy_over_polarisations_eV": 2.0, "polarisation_of_plasmon_and_onset": "along b", "lowest_plasmon_eV": 14.49, "interband_onset_eV": null, "reflectance_percent": {"450 nm": 59, "550 nm": 59, "633 nm": 57, "650 nm": 57}, "permittivity_at_633_nm": {"ε1": -0.85, "ε2": 24}, "interband_ε2": {"0.5 eV": 86, "0.75 eV": 59, "1 eV": 49, "1.25 eV": 35, "1.5 eV": 26, "2 eV": 24, "3 eV": 15, "5 eV": 6.2}, "plasmonic_quality_−ε1/ε2_at_633_nm": 0.03, "colour_CIELAB": {"L*": 81, "a*": -1, "b*": 0, "C*": 1}, "sunlight_absorbed_by_an_opaque_piece_percent": 38, "daylight_through_a_10_nm_film_percent": 19, "width_of_hyperbolic_range_eV": 0.0, "absorption_of_a_small_sphere_in_water_um2_per_um3": {"400 to 700 nm": 13, "700 to 1350 nm": 4.7}, "mean_interband_ε2_from_800_to_2500_nm": 48}, "ground_state": {"method": "r²SCAN", "program": "dft", "energy_above_hull_meV_per_atom": 72, "magnetic_order": "none"}, "notes_on_the_results": {"notes": ["The free electrons' plasma energy is 2.20 eV (2.0 along a, 2.4 along b and 2.1 along c). The plasmon is given for light polarised along b, where the crystal conducts best. That polarisation's ε₁ first rises through zero at 1.70 eV, but with an ε₂ of 22 that is too damped to count as a plasmon. The lowest zero that is sharp, or has little loss, is the plasmon at 14.49 eV.", "For light polarised along b, the ε₂ of the transitions between bands is already over 1 at 0.3 eV, the lowest energy that is looked at, so no onset is given. A clear window, in which it stays under 1 just above the plasmon, is looked for only where the plasmon lies under 5 eV.", "At 633 nm, by axis, ε is −7.9 + 29i along a, 2.0 + 22i along b and 3.3 + 22i along c. Depending on the polarisation, it reflects 65% along a, 54% along b and 53% along c, a contrast of 12 points.", "The absorption of a small sphere of it in water has no strong, clear peak between 0.5 and 5 eV, but rises to 85 μm² per μm³ by 5 eV. The sphere's plasmon needs ε₁ near −3.5 and a small ε₂.", "From 1.59 eV to 2.24 eV, ε₁ is negative for one polarisation and positive for another, and that is the widest of several such stretches. But to count as hyperbolic it has to be larger in size than ε₂ in both, and no such range is 0.05 eV wide. Within that stretch it comes nearest at 2.00 eV, where ε is −8.2 + 28i along a, 1.8 + 22i along b and 3.6 + 22i along c."]}, "run_times": {"this_property": ["r²SCAN single point with independent-particle optics (8 atoms, 336 k-points, 168-point k-mesh for the optics, 137 bands, k·p interpolation between the k-points): 1.8 min on 4 vCPUs (AMD EPYC)."]}}